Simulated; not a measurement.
{"formula": "MoPdPt", "space_group": "Pnma", "property": "relaxed structure and formation energy", "method": {"name": "r²SCAN", "program": "dft", "known_error": "On alloys and other crystals with few anions or none in our tests, it missed measured formation enthalpies by 0.05 eV per atom and volumes by 1.5% on average. Its competing phases and elements may have used any of our builds. Put on one zero, their energies agreed within 0.13 meV per atom in nine of ten, but about one magnetic run in fifty ended in another state."}, "notes": ["A learned potential took the relaxation's first steps, and DFT finished it. No distortion of lower symmetry was looked for, except any that an order of spins or orbitals brings, so the crystal may be unstable against one.", "The values with spin–orbit coupling rest on a further run, with no atom moved. All the others leave it out.", "The hull is built from a list of measured and predicted phases of these elements, in the same method. Most of those were relaxed by a learned potential and then loosely by DFT, which in a few left the potential's cell as it was.", "In our tests the cohesive energies of 22 transition metals missed by 0.4 eV per atom on average, and a compound carries its elements' errors in proportion.", "The states at the Fermi level are averaged over about 0.1 eV.", "The formation energy is relative to bcc Mo, fcc Pd (ferromagnetic in r²SCAN, unlike the real metal; the moments lower that metal by about 10 meV per Pd atom) and fcc Pt."], "values": {"formation_energy_eV_per_atom": -0.253, "energy_above_hull_meV_per_atom": 3, "cohesive_energy_eV_per_atom": 5.39, "band_gap_eV": 0.0, "states_at_fermi_level_per_eV_per_atom": 0.65, "unenhanced_sommerfeld_coefficient_mJ_per_K2_per_mol_of_atoms": 1.53, "density_g_per_cm3": 14.71, "volume_Å3_per_atom": 14.96, "magnetic_order": "none", "formation_energy_with_spin_orbit_eV_per_atom": -0.247, "band_gap_with_spin_orbit_eV": 0.0, "states_at_fermi_level_with_spin_orbit_per_eV_per_atom": 0.65, "dimensions_of_bonding": 3, "is_polar": false, "nearest_neighbours_Å": {"Pd–Pt": 2.71, "Mo–Pt": 2.74}, "neighbours": {"Mo": "5 Pt (2 at 2.74, 1 at 2.76 and 2 at 2.77 Å), 5 Pd (2 at 2.76, 2 at 2.78 and 1 at 2.79 Å) and 2 Mo at 2.76 Å [cuboctahedron]", "Pd": "5 Pt at 2.71 to 2.79 Å, 5 Mo (2 at 2.76, 2 at 2.78 and 1 at 2.79 Å) and 2 Pd at 2.77 Å [cuboctahedron]", "Pt": "5 Pd at 2.71 to 2.79 Å, 5 Mo (2 at 2.74, 1 at 2.76 and 2 at 2.77 Å) and 2 Pt at 2.81 Å [cuboctahedron]"}, "lowest_mixture_of_other_formulas": [{"formula": "MoPt", "space_group": "Pmma", "share_of_atoms": 0.5, "formation_energy_eV_per_atom": -0.348, "structure_is_from": "the Materials Project"}, {"formula": "MoPd8", "space_group": "I4/mmm", "share_of_atoms": 0.375, "formation_energy_eV_per_atom": -0.092, "structure_is_from": "Alexandria"}, {"formula": "MoPt2", "space_group": "Immm", "share_of_atoms": 0.125, "formation_energy_eV_per_atom": -0.387, "structure_is_from": "the Materials Project"}], "energy_above_that_mixture_meV_per_atom": 3}, "structure": {"cell": {"a": 5.514, "b": 3.94, "c": 8.26}, "sites": [["Mo", "4c", 0.125, 0.25, 0.2465], ["Pd", "4c", 0.124, 0.25, 0.5841], ["Pt", "4c", 0.1252, 0.25, 0.9126]], "relaxed_in": "r²SCAN", "before_relaxation": {"source": "a calculated one from the Open Quantum Materials Database", "space_group": "Pnma", "cell": {"a": 5.563, "b": 3.956, "c": 8.329}, "sites": [["Mo", "4c", 0.125, 0.25, 0.2461], ["Pd", "4c", 0.1241, 0.25, 0.5842], ["Pt", "4c", 0.1248, 0.25, 0.9123]]}}, "notes_on_the_results": {"notes": ["Another structure of this formula, one from OQMD in space group Imm2, lies 4 meV per atom below the crystal, which counts as a tie, and has nearly the same volume.", "No lower state came from starting with parallel or opposed spins."]}, "run_times": {"relaxation_and_ground_state": ["The learned potential PET-MAD, first guess at the structure, which DFT may not use (12 atoms): 13 s on 4 vCPUs (AMD EPYC).", "r²SCAN single point, 9 runs (12 atoms): from 21 s (48 k-points, spin-polarised) to 1.9 min (180 k-points, spin-polarised, light settings) on 4 vCPUs (Intel Xeon), summing to 8.4 min.", "r²SCAN single point, 3 runs (spin-polarised, light settings): from 15 s (12 atoms, 180 k-points) to 48 s (24 atoms, 108 k-points) on 16 vCPUs (Intel Xeon), summing to 93 s.", "r²SCAN relaxation, 2 runs (12 atoms, 4 steps): 12 s (210 k-points) and 33 s (500 k-points) on 16 vCPUs (Intel Xeon).", "r²SCAN single point with band energies (12 atoms, 240 k-points, bands at 240 k-points): 9 s on 16 vCPUs (AMD EPYC).", "r²SCAN single point with density of states (12 atoms, 108 k-points, 864-point k-mesh for the density of states): 35 s on 16 vCPUs (Intel Xeon).", "r²SCAN+SOC single point with density of states (12 atoms, 108 k-points, 864-point k-mesh for the density of states): 23 s on 16 vCPUs (AMD EPYC).", "Together these used 89 vCPU-minutes."]}}